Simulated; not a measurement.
{"material": "Cu₁₀Sn₃ with Pt on 10 of 20 Cu sites and Ga on 2 of 6 Sn sites", "family": "alloyed compounds of solder joints and wire bonds", "design": {"compound": "Cu10Sn3", "pad_additive": "Pt", "pad_percent": 50, "solder_additive": "Ga", "solder_percent": 40}, "formula": "Cu5Pt5Sn2Ga", "started_from": "a measured structure of the plain compound (Brandon et al., Acta Crystallographica B 31, 774, 1975; Crystallography Open Database 2106488)", "space_group_of_that_start": "P6_3", "method": "r²SCAN, at 0 K, with the cell and atoms relaxed and without spin–orbit coupling", "check_against_measurements": {"summary": "For plain compounds the change of volume passed its check against diffraction, where differences between two missed by 1.6 percentage points (root mean square, 106 crystals), or 2.1 for those of Fe and Co (19). So did an additive's effect on it in alloys without Fe or Co, missing by 0.8 in 10 series. The heat was compared with calorimetry on 52 crystals, and on 11 additions, whose effects it missed by 3.7 kJ for each mole of atoms, against a bar of 2.5, and the energy above rivals is unchecked.", "properties": {"change of volume": {"bar": "missed, with an error in an additive's effect of 1.01 percentage points in alloys with Fe or Co, the only ones that missed, against a bar of 1 and 1.7 for predicting no change", "least_change_taken_as_resolved": "2.2 percentage points"}, "heat of reaction": {"bar": "missed, with an error in a change of 11 kJ for each mole of atoms, against a bar of 8 and 27 for predicting no change", "least_change_taken_as_resolved": "11.1 kJ/mol of atoms"}}}, "warnings": "The compound is in the lowest of the ordered structures that were tried, which isn't always the one that is known, and it may form only when hot or under pressure. Most measured compounds of Cu, Ni, Fe and Co give out more heat than is calculated, so a positive heat needn't mean that one doesn't form. The rivals are the elements and a list of binary compounds, calculated in the same way, with no solid solutions or ternary compounds. Phonons aren't tested.", "volume_change_on_forming_from_the_solid_elements_percent": -6.91, "heat_of_formation_kJ_per_mole_of_atoms": -29.32, "energy_above_its_rivals_kJ_per_mole_of_atoms": 9.34, "rivals_lowest_mixture_by_shares_of_the_atoms": {"Cu3Pt": 0.513, "Pt2Ga": 0.077, "PtGa": 0.103, "PtSn": 0.308}, "largest_move_of_an_atom_on_relaxing_angstrom": 0.81, "largest_strain_of_the_cells_shape_percent": 7.8, "passes_the_test_of_stability": false, "test_of_stability": "On relaxing, no atom moves by over 0.6 Å and the cell's shape strains by at most 12%. The crystal also lies at most 5 kJ for each mole of atoms above its rivals, or, if the compound without additives already lies above its own rivals, at most 5 kJ more than that.", "volume_cubic_angstrom_per_atom": 14.893, "density_g_per_cm3": 13.726, "structure_before_relaxing": {"cell_angstrom": [[7.4654, 0.0, 0.0], [-3.7327, 6.4652, 0.0], [0.0, 0.0, 8.0093]], "symbols": ["Cu", "Cu", "Cu", "Cu", "Cu", "Cu", "Cu", "Pt", "Pt", "Cu", "Pt", "Pt", "Pt", "Pt", "Pt", "Pt", "Pt", "Cu", "Pt", "Cu", "Ga", "Sn", "Ga", "Sn", "Sn", "Sn"], "fractional_positions": [[0.0, 0.0, 0.0], [0.0, 0.0, 0.5], [0.33333, 0.66667, 0.0677], [0.66667, 0.33333, 0.5677], [0.33333, 0.66667, 0.404], [0.66667, 0.33333, 0.904], [0.33333, 0.66667, 0.7327], [0.66667, 0.33333, 0.2327], [0.0179, 0.3528, 0.5622], [0.6651, 0.0179, 0.0622], [0.6472, 0.6651, 0.5622], [0.9821, 0.6472, 0.0622], [0.3349, 0.9821, 0.5622], [0.3528, 0.3349, 0.0622], [0.035, 0.3574, 0.8946], [0.6776, 0.035, 0.3946], [0.6426, 0.6776, 0.8946], [0.965, 0.6426, 0.3946], [0.3224, 0.965, 0.8946], [0.3574, 0.3224, 0.3946], [0.02, 0.32, 0.2277], [0.7, 0.02, 0.7277], [0.68, 0.7, 0.2277], [0.98, 0.68, 0.7277], [0.3, 0.98, 0.2277], [0.32, 0.3, 0.7277]]}, "structure_after_relaxing": {"cell_angstrom": [[7.4842, 0.1416, 0.2355], [-3.6278, 6.3619, -0.5374], [0.2442, -0.5104, 8.087]], "symbols": ["Cu", "Cu", "Cu", "Cu", "Cu", "Cu", "Cu", "Pt", "Pt", "Cu", "Pt", "Pt", "Pt", "Pt", "Pt", "Pt", "Pt", "Cu", "Pt", "Cu", "Ga", "Sn", "Ga", "Sn", "Sn", "Sn"], "fractional_positions": [[-0.01402, 0.00301, 0.01592], [0.00884, -0.01296, 0.39884], [0.33674, 0.67218, 0.03153], [0.65779, 0.33398, 0.57885], [0.33624, 0.63608, 0.37734], [0.65923, 0.34296, 0.92982], [0.34941, 0.66128, 0.69912], [0.67668, 0.36633, 0.25301], [0.02366, 0.343, 0.56007], [0.66702, 0.03206, 0.04889], [0.68314, 0.68425, 0.52017], [0.98892, 0.68325, 0.0947], [0.30944, 0.96092, 0.5629], [0.32267, 0.34252, 0.12194], [0.00383, 0.32918, 0.91863], [0.67588, 0.01026, 0.37084], [0.65211, 0.6827, 0.87335], [1.00242, 0.64003, 0.41063], [0.32666, 0.97676, 0.90645], [0.34905, 0.32349, 0.4445], [-0.00906, 0.31248, 0.24034], [0.70082, 0.02411, 0.71394], [0.66233, 0.69434, 0.1934], [0.98557, 0.6699, 0.74417], [0.33454, 0.9964, 0.23941], [0.31013, 0.29154, 0.76704]]}, "additives_sites": "One ordered arrangement, the lowest that the learned potential PET-MAD found on relaxing candidates. It also gave the starting volume.", "run_times": ["search of arrangements with the learned potential PET-MAD (26 atoms): 262 s on 16 vCPUs (Intel Xeon).", "r²SCAN relaxation of the cell (26 atoms): 4,813 s on 16 vCPUs (Intel Xeon).", "r²SCAN relaxation of the cell (26 atoms): 2,270 s on 60 vCPUs (Intel Xeon).", "r²SCAN bands in the DFT code (26 atoms): 141 s on 60 vCPUs (Intel Xeon)."]}